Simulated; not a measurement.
{"formula": "Cs2AuHI6", "space_group": "I4/mmm", "property": "effective masses", "method": {"name": "r²SCAN+rVV10 without spin–orbit coupling or phonons, as the bare bands' conductivity masses, averaged over each edge's carriers at 300 K", "program": "The DFT code and BoltzTraP2 26.3.1", "known_error": "We have no test on the edges of a gap that may lie between d levels, whose masses depend strongly on the functional."}, "notes": ["A carrier's mass is the harmonic mean over directions.", "The distance to the next band is the least at one k-point, among the states within 0.1 eV of the edge.", "Spin–orbit coupling on its heavy atoms can change the masses markedly.", "Spin–orbit coupling splits a degenerate valence top, and can make the holes' density-of-states mass lighter.", "Values are capped at 50 mₑ. A heavier mass is only rough, and the interpolation's noise can make it far too light.", "Coordinates of k are in the reciprocal axes of the conventional cell.", "The remaining notes are on the crystal's structure and ground state.", "With spin–orbit coupling a gap in r²SCAN+rVV10 is usually too narrow, so it needn't be nearer the real one than the gap without."], "caution": "The crystal's structure or ground state is in some doubt; see the notes after the results.", "structure": {"cell": {"a": 8.506, "c": 10.851}, "sites": [["Cs", "4d", 0, 0.5, 0.25], ["Au", "2a", 0, 0, 0], ["H", "2b", 0, 0, 0.5], ["I", "4e", 0, 0, 0.3228], ["I", "8h", 0.2206, 0.2206, 0]], "relaxed_in": "r²SCAN+rVV10", "starting_structure": "a calculated one from the Alexandria database"}, "values": {"electron_mass_mₑ": 0.75, "electron_masses_by_direction_mₑ": {"in the ab plane": 0.5, "along c": "over 50"}, "electron_density_of_states_mass_mₑ": 2.3, "effective_density_of_conduction_states_at_300_K_per_cm3": 8.9e+19, "conduction_bottom_at": "zone-boundary point k = (0.5, 0.5, 0.5)", "distance_to_the_next_conduction_band_eV": 2.77, "hole_mass_mₑ": 1.2, "hole_masses_by_direction_mₑ": {"in the ab plane": 1.3, "along c": 1.2}, "hole_density_of_states_mass_mₑ": 4.4, "effective_density_of_valence_states_at_300_K_per_cm3": 2.3e+20, "valence_top_at": "Γ", "distance_to_the_next_valence_band_eV": 0.0}, "ground_state": {"method": "r²SCAN+rVV10", "program": "dft", "energy_above_hull_meV_per_atom": 6, "magnetic_order": "none"}, "notes_on_the_results": {"notes": ["Electrons, whose edge lies at the zone-boundary point k = (0.5, 0.5, 0.5): 0.50 mₑ in the ab plane and 530 along c, with a harmonic mean of 0.75. Their density-of-states mass, with all bands and valleys, is 2.32 mₑ. At the edge's own wavevector, the next band lies 2.93 eV higher. Among the states within 0.1 eV of the edge, that vertical distance falls to about 2.77 eV.", "Two bands meet at the valence top, to within 5 meV.", "The remaining notes are on the crystal's structure and ground state.", "In our tests on compounds of Rh, Ir, Pd, Pt or Au with oxygen or a halogen, so narrow a gap in r²SCAN+rVV10 was typically 45 to 65% narrower than HSE06's, which may itself be too wide."]}, "run_times": {"this_property": ["r²SCAN+rVV10 single point with band energies, 2 runs (10 atoms, 3×3×3 k-mesh): 13 s (bands at 1 k-point) and 21 s (bands at 18 k-points) on 4 vCPUs (Intel Xeon).", "r²SCAN+rVV10 single point with band energies, 5 runs (10 atoms, 3×3×3 k-mesh): from 12 s (bands at 119 k-points) to 64 s (bands at 320 k-points) on 16 vCPUs, summing to 2.5 min.", "BoltzTraP2, band interpolation and Boltzmann transport (10 atoms, 7 bands, 505 irreducible k-points): 12 s on 4 vCPUs (AMD EPYC).", "Together these used 43 vCPU-minutes."]}}